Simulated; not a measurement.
{"formula": "LiV3O8", "space_group": "P2_1/m", "property": "Bader charges", "method": {"name": "r²SCAN, with Bader's analysis of the density", "program": "our DFT code", "known_error": "In our tests on over 100 crystals, our DFT code's and VASP's mean charges of an element differed by 0.01 e in the median, and by about 0.3 e at most, in perchlorates, where our DFT code's match a calculation with all the electrons."}, "notes": ["Sites are numbered by element in the order of the structure's list, and are given only where an element's atoms differ by 0.05 e or more.", "A Bader charge is not an oxidation state: in a salt it's usually smaller, and in an alloy it also counts how the atoms share the space.", "Our own script averages the atoms' charges, and gives any maximum of the density on a bond between two like atoms of a non-metal or metalloid to those atoms.", "The remaining notes are on the crystal's structure and ground state.", "The gap in r²SCAN is typically 20 to 30% too narrow, by our tests."], "values": {"mean_charges_e": {"Li": 0.93, "V": 2.32, "O": -0.98}, "charges_of_unlike_sites_e": {"O1": -1.16, "O2": -1.07, "O3": -1.12, "O4": -0.83, "O5": -0.94, "O6": -0.84, "O7": -0.89, "O8": -1.04}, "mean_basin_volumes_Å3": {"Li": 3.4, "V": 6.6, "O": 13.9}}, "structure": {"cell": {"a": 6.687, "b": 3.547, "c": 11.736, "beta": 104.67}, "sites": [["Li", "2e", 0.1839, 0.25, 0.1818], ["V", "2e", 0.6964, 0.25, 0.0381], ["V", "2e", 0.7304, 0.25, 0.3069], ["V", "2e", 0.8691, 0.25, 0.5808], ["O", "2e", 0.0527, 0.25, 0.4286], ["O", "2e", 0.1809, 0.25, 0.6758], ["O", "2e", 0.3928, 0.25, 0.9589], ["O", "2e", 0.5043, 0.25, 0.22], ["O", "2e", 0.6695, 0.25, 0.4506], ["O", "2e", 0.7628, 0.25, 0.6884], ["O", "2e", 0.8224, 0.25, 0.938], ["O", "2e", 0.8738, 0.25, 0.1731]], "relaxed_in": "r²SCAN", "starting_structure": "a calculated one from the Materials Project"}, "ground_state": {"method": "r²SCAN", "program": "our DFT code", "energy_above_hull_meV_per_atom": 0, "magnetic_order": "none"}, "run_times": {"this_property": ["Our DFT code, r²SCAN single point with Bader charges (24 atoms, 144 k-points): 12 s on 16 vCPUs (AMD EPYC)."]}}